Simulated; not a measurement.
{"formula": "MnPtZn4", "space_group": "P2_1/m", "property": "electric field gradients and quadrupole couplings", "method": {"name": "r²SCAN", "program": "dft", "known_error": "These runs use the DFT code's usual PAW data, as the ground state did."}, "notes": ["The gradients are for atoms at rest. Vzz is the tensor's principal value of largest size. A coupling is the size of eQVzz/h, for the isotope's tabulated quadrupole moment Q (Stone, IAEA, INDC(NDS)-0833, 2021). A site's number counts its element's sites in the structure's order.", "Spin–orbit coupling is left out, which can move the gradients at and beside Pt. In our tests it moved some heavy elements' by next to nothing, and Bi's in Bi₂Se₃ by over half.", "At Mn, Zn1, Zn2, Zn3 and Zn4, a coarser mesh of k-points may change the gradient by up to a quarter, or by 0.04 × 10²¹ V/m² where it is small.", "We haven't compared a gradient at Pt with measurement, so the known error doesn't cover it.", "The gradients are those of the magnetic state, whose order, uneven filling of the orbitals or slight distortion can give a site a gradient or an asymmetry that the structure's symmetry forbids. Where it makes a site's atoms differ, the largest is given. An NQR line leaves out the hyperfine field of that order, which would split it.", "The remaining notes are on the crystal's structure and ground state.", "r²SCAN can give a metal moments that are too large, or that the real one lacks, and can choose the wrong order."], "caution": "The crystal's structure or ground state is in some doubt; see the notes after the results.", "structure": {"cell": {"a": 5.33, "b": 4.258, "c": 7.882, "beta": 109.85}, "sites": [["Mn", "2e", 0.1221, 0.25, 0.2416], ["Pt", "2e", 0.6278, 0.25, 0.2554], ["Zn", "2e", 0.0357, 0.25, 0.5839], ["Zn", "2e", 0.2062, 0.25, 0.9153], ["Zn", "2e", 0.5396, 0.25, 0.5845], ["Zn", "2e", 0.6985, 0.25, 0.9169]], "relaxed_in": "r²SCAN", "starting_structure": "a calculated one from the Alexandria database"}, "values": {"sites": {"Mn": {"Vzz_1e21_V_per_m2": -5.73, "asymmetry": 0.12, "isotope": "55Mn", "quadrupole_coupling_size_MHz": 45.7, "highest_NQR_line_MHz": 13.7}, "Pt": {"Vzz_1e21_V_per_m2": -9.98, "asymmetry": 0.26, "Vzz_axis": "along a (towards a neighbouring Mn)"}, "Zn1": {"Vzz_1e21_V_per_m2": 3.02, "asymmetry": 0.06, "isotope": "67Zn", "quadrupole_coupling_size_MHz": 8.92, "highest_NQR_line_MHz": 2.67}, "Zn2": {"Vzz_1e21_V_per_m2": 3.16, "asymmetry": 0.02, "isotope": "67Zn", "quadrupole_coupling_size_MHz": 9.33, "highest_NQR_line_MHz": 2.8}, "Zn3": {"Vzz_1e21_V_per_m2": 3.14, "asymmetry": 0.07, "isotope": "67Zn", "quadrupole_coupling_size_MHz": 9.26, "highest_NQR_line_MHz": 2.78}, "Zn4": {"Vzz_1e21_V_per_m2": 3.27, "asymmetry": 0.06, "isotope": "67Zn", "quadrupole_coupling_size_MHz": 9.64, "highest_NQR_line_MHz": 2.89}}}, "ground_state": {"method": "r²SCAN", "program": "dft", "energy_above_hull_meV_per_atom": 38, "magnetic_order": "antiferromagnetic"}, "notes_on_the_results": {"notes": ["By Löwdin's projections in the DFT code, Pt's d orbitals hold 9.29 electrons, and dxy + dx²−y² − (dxz + dyz)/2 − dz² is +0.09, with z along the axis of Vzz. These counts move charge from anions to cations, so they compare only between sites with like neighbours, and to about 0.03 electron. A positive imbalance makes Vzz more positive, but uneven p orbitals, which aren't counted, often outweigh it.", "The gradient at Pt is what is left of large parts that cancel.", "The remaining notes are on the crystal's structure and ground state.", "The crystal's structure is within 0.1 Å of space group Cmcm.", "Started from a learned potential's guess instead, DFT relaxes the crystal into another form, with space group P2_1/m and 14.05 Å³ per atom, which is 19 meV per atom lower, and which the energy above the hull doesn't count."]}, "run_times": {"this_property": ["r²SCAN single point with electric field gradients (24 atoms, 560 k-points, spin-polarised): 5.2 min on 16 vCPUs (Intel Xeon).", "r²SCAN single point with electric field gradients on a coarser k-mesh as a check (24 atoms, 280 k-points, spin-polarised): 93 s on 16 vCPUs (Intel Xeon).", "r²SCAN single point (24 atoms, 280 k-points, spin-polarised): 2.9 min on 16 vCPUs (Intel Xeon).", "Together these used 2.6 vCPU-hours."]}}